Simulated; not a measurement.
{"series": "Core levels after adsorption of SiMe3(OEt) on the close-packed faces of bare metals", "what_changes": "the metal", "about": "These values are gathered from the members' own records, and the series may have further members that aren't given here. A pair of members is compared in the methods that have both. The methods disagree on it if two put it in opposite orders, each by more than any stated margin, and it's otherwise too close to tell if one is within that margin. Signs are counted likewise. A percentage is null where the mean size is within the margin. Agreement between methods doesn't show that they're right.", "quantities": [{"quantity": "Si 2p3/2 binding energy from the Fermi level, in eV", "methods_and_checks": ["Plane-wave PAW DFT in VASP 6.6.1, as the difference of total energies with and without a core hole, corrected on a surface for the hole's periodic images. Each functional takes the same structure, which r²SCAN+rVV10 in our DFT code relaxed, mostly from a learned potential's proposal. Each element's binding energies are tied to one measured line, so the functionals' agreement on their size shows little, and it's their changes between members that test them. The runs have a frozen core, and on our test molecules r²SCAN's 2p shifts of Al, Si, P and S were on average 6 to 7% larger than all-electron PySCF's, by up to 0.6 eV, and some metals' were off by as large a share or more. A small shift whose initial- and final-state parts nearly cancel can be off by a larger one. A member with unlike atoms of an element gives the sort that its note names. Unless the quantity names an element, that atom can be of another element from one member to the next, as the one that binds comes first. Outside metals each face has its own zero, its vacuum level, so a change of binding energy between faces includes that of their potentials, and spectra wouldn't show it as it stands. Members can differ in their site and coverage, and their own records have the known errors."], "members": [{"member": "bare Mo(110)", "note": "2p3/2 of Si in SiMe3(OEt), bonded to O and 3 C; its own record has a doubt; its sort is unchecked against measurements. With a hole in every cell the work function is under 2 eV, so the species probably draws too many electrons.", "r²SCAN": 101.71, "RPBE": 101.62, "PBEsol": 101.53}, {"member": "bare Ru(0001)", "note": "2p3/2 of Si in SiMe3(OEt), bonded to O and 3 C; its own record has a doubt; its sort is unchecked against measurements. With a hole in every cell the work function is under 2 eV, so the species probably draws too many electrons.", "r²SCAN": 101.35, "RPBE": 101.28, "PBEsol": 101.17}], "agreement": {"margin": 0.1, "all methods": {"on_each_member's_sign": {"agree": 2, "disagree": 0}, "on_each_pair's_order": {"agree": 1, "disagree": 0}}, "RPBE against r²SCAN": {"on_each_member's_sign": {"agree": 2, "disagree": 0}, "on_each_pair's_order": {"agree": 1, "disagree": 0}, "mean_difference": -0.08, "mean_absolute_difference_as_percent_of_the_mean_size": 0.1, "mean_absolute_difference_in_changes_between_members_as_percent_of_their_mean_size": 5.6}, "PBEsol against r²SCAN": {"on_each_member's_sign": {"agree": 2, "disagree": 0}, "on_each_pair's_order": {"agree": 1, "disagree": 0}, "mean_difference": -0.18, "mean_absolute_difference_as_percent_of_the_mean_size": 0.2, "mean_absolute_difference_in_changes_between_members_as_percent_of_their_mean_size": 0.0}}}, {"quantity": "shift from free SiMe3(OEt)'s Si bonded to O and 3 C, in eV", "methods_and_checks": ["Plane-wave PAW DFT in VASP 6.6.1, as the difference of total energies with and without a core hole, corrected on a surface for the hole's periodic images. Each functional takes the same structure, which r²SCAN+rVV10 in our DFT code relaxed, mostly from a learned potential's proposal. Each element's binding energies are tied to one measured line, so the functionals' agreement on their size shows little, and it's their changes between members that test them. The runs have a frozen core, and on our test molecules r²SCAN's 2p shifts of Al, Si, P and S were on average 6 to 7% larger than all-electron PySCF's, by up to 0.6 eV, and some metals' were off by as large a share or more. A small shift whose initial- and final-state parts nearly cancel can be off by a larger one. A member with unlike atoms of an element gives the sort that its note names. Unless the quantity names an element, that atom can be of another element from one member to the next, as the one that binds comes first. Outside metals each face has its own zero, its vacuum level, so a change of binding energy between faces includes that of their potentials, and spectra wouldn't show it as it stands. Members can differ in their site and coverage, and their own records have the known errors."], "members": [{"member": "bare Mo(110)", "note": "2p3/2 of Si in SiMe3(OEt), bonded to O and 3 C; counted from free SiMe3(OEt)'s Si bonded to O and 3 C; its own record has a doubt; its sort is unchecked against measurements. With a hole in every cell the work function is under 2 eV, so the species probably draws too many electrons.", "r²SCAN": 0.1, "RPBE": -0.09, "PBEsol": 0.04}, {"member": "bare Ru(0001)", "note": "2p3/2 of Si in SiMe3(OEt), bonded to O and 3 C; counted from free SiMe3(OEt)'s Si bonded to O and 3 C; its own record has a doubt; its sort is unchecked against measurements. With a hole in every cell the work function is under 2 eV, so the species probably draws too many electrons.", "r²SCAN": 0.16, "RPBE": 0.0, "PBEsol": 0.11}], "agreement": {"margin": 0.1, "all methods": {"on_each_member's_sign": {"agree": 0, "disagree": 0, "too_close_to_tell": 2}, "on_each_pair's_order": {"agree": 0, "disagree": 0, "too_close_to_tell": 1}}, "RPBE against r²SCAN": {"on_each_member's_sign": {"agree": 0, "disagree": 0, "too_close_to_tell": 2}, "on_each_pair's_order": {"agree": 0, "disagree": 0, "too_close_to_tell": 1}, "mean_difference": -0.175, "mean_absolute_difference_as_percent_of_the_mean_size": 134.6, "mean_absolute_difference_in_changes_between_members_as_percent_of_their_mean_size": null}, "PBEsol against r²SCAN": {"on_each_member's_sign": {"agree": 1, "disagree": 0, "too_close_to_tell": 1}, "on_each_pair's_order": {"agree": 0, "disagree": 0, "too_close_to_tell": 1}, "mean_difference": -0.055, "mean_absolute_difference_as_percent_of_the_mean_size": 42.3, "mean_absolute_difference_in_changes_between_members_as_percent_of_their_mean_size": null}}}, {"quantity": "O 1s binding energy from the Fermi level, in eV", "methods_and_checks": ["Plane-wave PAW DFT in VASP 6.6.1, as the difference of total energies with and without a core hole, corrected on a surface for the hole's periodic images. Each functional takes the same structure, which r²SCAN+rVV10 in our DFT code relaxed, mostly from a learned potential's proposal. Each element's binding energies are tied to one measured line, so the functionals' agreement on their size shows little, and it's their changes between members that test them. The runs have a frozen core, and on our test molecules r²SCAN's 2p shifts of Al, Si, P and S were on average 6 to 7% larger than all-electron PySCF's, by up to 0.6 eV, and some metals' were off by as large a share or more. A small shift whose initial- and final-state parts nearly cancel can be off by a larger one. A member with unlike atoms of an element gives the sort that its note names. Unless the quantity names an element, that atom can be of another element from one member to the next, as the one that binds comes first. Outside metals each face has its own zero, its vacuum level, so a change of binding energy between faces includes that of their potentials, and spectra wouldn't show it as it stands. Members can differ in their site and coverage, and their own records have the known errors."], "members": [{"member": "bare Mo(110)", "note": "1s of O in SiMe3(OEt), bonded to C and Si, and to Mo of the surface; its sort is unchecked against measurements", "r²SCAN": 532.89, "RPBE": 532.79, "PBEsol": 532.87}, {"member": "bare Ru(0001)", "note": "1s of O in SiMe3(OEt), bonded to C and Si, and to Ru of the surface; its sort is unchecked against measurements", "r²SCAN": 532.42, "RPBE": 532.34, "PBEsol": 532.39}], "agreement": {"margin": 0.1, "all methods": {"on_each_member's_sign": {"agree": 2, "disagree": 0}, "on_each_pair's_order": {"agree": 1, "disagree": 0}}, "RPBE against r²SCAN": {"on_each_member's_sign": {"agree": 2, "disagree": 0}, "on_each_pair's_order": {"agree": 1, "disagree": 0}, "mean_difference": -0.09, "mean_absolute_difference_as_percent_of_the_mean_size": 0.0, "mean_absolute_difference_in_changes_between_members_as_percent_of_their_mean_size": 4.3}, "PBEsol against r²SCAN": {"on_each_member's_sign": {"agree": 2, "disagree": 0}, "on_each_pair's_order": {"agree": 1, "disagree": 0}, "mean_difference": -0.025, "mean_absolute_difference_as_percent_of_the_mean_size": 0.0, "mean_absolute_difference_in_changes_between_members_as_percent_of_their_mean_size": 2.1}}}, {"quantity": "shift from free SiMe3(OEt)'s O bonded to C and Si, in eV", "methods_and_checks": ["Plane-wave PAW DFT in VASP 6.6.1, as the difference of total energies with and without a core hole, corrected on a surface for the hole's periodic images. Each functional takes the same structure, which r²SCAN+rVV10 in our DFT code relaxed, mostly from a learned potential's proposal. Each element's binding energies are tied to one measured line, so the functionals' agreement on their size shows little, and it's their changes between members that test them. The runs have a frozen core, and on our test molecules r²SCAN's 2p shifts of Al, Si, P and S were on average 6 to 7% larger than all-electron PySCF's, by up to 0.6 eV, and some metals' were off by as large a share or more. A small shift whose initial- and final-state parts nearly cancel can be off by a larger one. A member with unlike atoms of an element gives the sort that its note names. Unless the quantity names an element, that atom can be of another element from one member to the next, as the one that binds comes first. Outside metals each face has its own zero, its vacuum level, so a change of binding energy between faces includes that of their potentials, and spectra wouldn't show it as it stands. Members can differ in their site and coverage, and their own records have the known errors."], "members": [{"member": "bare Mo(110)", "note": "1s of O in SiMe3(OEt), bonded to C and Si, and to Mo of the surface; counted from free SiMe3(OEt)'s O bonded to C and Si; its sort is unchecked against measurements", "r²SCAN": 0.18, "RPBE": -0.01, "PBEsol": 0.17}, {"member": "bare Ru(0001)", "note": "1s of O in SiMe3(OEt), bonded to C and Si, and to Ru of the surface; counted from free SiMe3(OEt)'s O bonded to C and Si; its sort is unchecked against measurements", "r²SCAN": 0.13, "RPBE": -0.04, "PBEsol": 0.14}], "agreement": {"margin": 0.1, "all methods": {"on_each_member's_sign": {"agree": 0, "disagree": 0, "too_close_to_tell": 2}, "on_each_pair's_order": {"agree": 0, "disagree": 0, "too_close_to_tell": 1}}, "RPBE against r²SCAN": {"on_each_member's_sign": {"agree": 0, "disagree": 0, "too_close_to_tell": 2}, "on_each_pair's_order": {"agree": 0, "disagree": 0, "too_close_to_tell": 1}, "mean_difference": -0.18, "mean_absolute_difference_as_percent_of_the_mean_size": 116.1, "mean_absolute_difference_in_changes_between_members_as_percent_of_their_mean_size": null}, "PBEsol against r²SCAN": {"on_each_member's_sign": {"agree": 2, "disagree": 0}, "on_each_pair's_order": {"agree": 0, "disagree": 0, "too_close_to_tell": 1}, "mean_difference": 0.0, "mean_absolute_difference_as_percent_of_the_mean_size": 6.5, "mean_absolute_difference_in_changes_between_members_as_percent_of_their_mean_size": null}}}, {"quantity": "C 1s binding energy from the Fermi level, in eV", "methods_and_checks": ["Plane-wave PAW DFT in VASP 6.6.1, as the difference of total energies with and without a core hole, corrected on a surface for the hole's periodic images. Each functional takes the same structure, which r²SCAN+rVV10 in our DFT code relaxed, mostly from a learned potential's proposal. Each element's binding energies are tied to one measured line, so the functionals' agreement on their size shows little, and it's their changes between members that test them. The runs have a frozen core, and on our test molecules r²SCAN's 2p shifts of Al, Si, P and S were on average 6 to 7% larger than all-electron PySCF's, by up to 0.6 eV, and some metals' were off by as large a share or more. A small shift whose initial- and final-state parts nearly cancel can be off by a larger one. A member with unlike atoms of an element gives the sort that its note names. Unless the quantity names an element, that atom can be of another element from one member to the next, as the one that binds comes first. Outside metals each face has its own zero, its vacuum level, so a change of binding energy between faces includes that of their potentials, and spectra wouldn't show it as it stands. Members can differ in their site and coverage, and their own records have the known errors."], "members": [{"member": "bare Mo(110)", "note": "1s of C in SiMe3(OEt), bonded to 3 H and Si; its own record has a doubt; its sort is unchecked against measurements. With a hole in every cell the work function is under 2 eV, so the species probably draws too many electrons.", "r²SCAN": 285.46, "RPBE": 285.36, "PBEsol": 285.33}, {"member": "bare Ru(0001)", "note": "1s of C in SiMe3(OEt), bonded to 3 H and Si; its own record has a doubt; its sort is unchecked against measurements. With a hole in every cell the work function is under 2 eV, so the species probably draws too many electrons.", "r²SCAN": 285.17, "RPBE": 285.1, "PBEsol": 285.02}], "agreement": {"margin": 0.1, "all methods": {"on_each_member's_sign": {"agree": 2, "disagree": 0}, "on_each_pair's_order": {"agree": 1, "disagree": 0}}, "RPBE against r²SCAN": {"on_each_member's_sign": {"agree": 2, "disagree": 0}, "on_each_pair's_order": {"agree": 1, "disagree": 0}, "mean_difference": -0.085, "mean_absolute_difference_as_percent_of_the_mean_size": 0.0, "mean_absolute_difference_in_changes_between_members_as_percent_of_their_mean_size": 10.3}, "PBEsol against r²SCAN": {"on_each_member's_sign": {"agree": 2, "disagree": 0}, "on_each_pair's_order": {"agree": 1, "disagree": 0}, "mean_difference": -0.14, "mean_absolute_difference_as_percent_of_the_mean_size": 0.0, "mean_absolute_difference_in_changes_between_members_as_percent_of_their_mean_size": 6.9}}}, {"quantity": "shift from free SiMe3(OEt)'s C bonded to 3 H and Si, in eV", "methods_and_checks": ["Plane-wave PAW DFT in VASP 6.6.1, as the difference of total energies with and without a core hole, corrected on a surface for the hole's periodic images. Each functional takes the same structure, which r²SCAN+rVV10 in our DFT code relaxed, mostly from a learned potential's proposal. Each element's binding energies are tied to one measured line, so the functionals' agreement on their size shows little, and it's their changes between members that test them. The runs have a frozen core, and on our test molecules r²SCAN's 2p shifts of Al, Si, P and S were on average 6 to 7% larger than all-electron PySCF's, by up to 0.6 eV, and some metals' were off by as large a share or more. A small shift whose initial- and final-state parts nearly cancel can be off by a larger one. A member with unlike atoms of an element gives the sort that its note names. Unless the quantity names an element, that atom can be of another element from one member to the next, as the one that binds comes first. Outside metals each face has its own zero, its vacuum level, so a change of binding energy between faces includes that of their potentials, and spectra wouldn't show it as it stands. Members can differ in their site and coverage, and their own records have the known errors."], "members": [{"member": "bare Mo(110)", "note": "1s of C in SiMe3(OEt), bonded to 3 H and Si; counted from free SiMe3(OEt)'s C bonded to 3 H and Si; its own record has a doubt; its sort is unchecked against measurements. With a hole in every cell the work function is under 2 eV, so the species probably draws too many electrons.", "r²SCAN": 0.33, "RPBE": 0.08, "PBEsol": 0.26}, {"member": "bare Ru(0001)", "note": "1s of C in SiMe3(OEt), bonded to 3 H and Si; counted from free SiMe3(OEt)'s C bonded to 3 H and Si; its own record has a doubt; its sort is unchecked against measurements. With a hole in every cell the work function is under 2 eV, so the species probably draws too many electrons.", "r²SCAN": 0.45, "RPBE": 0.23, "PBEsol": 0.38}], "agreement": {"margin": 0.1, "all methods": {"on_each_member's_sign": {"agree": 1, "disagree": 0, "too_close_to_tell": 1}, "on_each_pair's_order": {"agree": 1, "disagree": 0}}, "RPBE against r²SCAN": {"on_each_member's_sign": {"agree": 1, "disagree": 0, "too_close_to_tell": 1}, "on_each_pair's_order": {"agree": 1, "disagree": 0}, "mean_difference": -0.235, "mean_absolute_difference_as_percent_of_the_mean_size": 60.3, "mean_absolute_difference_in_changes_between_members_as_percent_of_their_mean_size": 25.0}, "PBEsol against r²SCAN": {"on_each_member's_sign": {"agree": 2, "disagree": 0}, "on_each_pair's_order": {"agree": 1, "disagree": 0}, "mean_difference": -0.07, "mean_absolute_difference_as_percent_of_the_mean_size": 17.9, "mean_absolute_difference_in_changes_between_members_as_percent_of_their_mean_size": 0.0}}}, {"quantity": "shift from free SiMe3(OEt)'s C bonded to 2 H, O and C, in eV", "methods_and_checks": ["Plane-wave PAW DFT in VASP 6.6.1, as the difference of total energies with and without a core hole, corrected on a surface for the hole's periodic images. Each functional takes the same structure, which r²SCAN+rVV10 in our DFT code relaxed, mostly from a learned potential's proposal. Each element's binding energies are tied to one measured line, so the functionals' agreement on their size shows little, and it's their changes between members that test them. The runs have a frozen core, and on our test molecules r²SCAN's 2p shifts of Al, Si, P and S were on average 6 to 7% larger than all-electron PySCF's, by up to 0.6 eV, and some metals' were off by as large a share or more. A small shift whose initial- and final-state parts nearly cancel can be off by a larger one. A member with unlike atoms of an element gives the sort that its note names. Unless the quantity names an element, that atom can be of another element from one member to the next, as the one that binds comes first. Outside metals each face has its own zero, its vacuum level, so a change of binding energy between faces includes that of their potentials, and spectra wouldn't show it as it stands. Members can differ in their site and coverage, and their own records have the known errors."], "members": [{"member": "bare Mo(110)", "note": "1s of C in SiMe3(OEt), bonded to 2 H, O and C; counted from free SiMe3(OEt)'s C bonded to 2 H, O and C; its sort is unchecked against measurements", "r²SCAN": -0.77, "RPBE": -0.95, "PBEsol": -0.8}, {"member": "bare Ru(0001)", "note": "1s of C in SiMe3(OEt), bonded to 2 H, O and C; counted from free SiMe3(OEt)'s C bonded to 2 H, O and C; its sort is unchecked against measurements", "r²SCAN": -0.68, "RPBE": -0.84, "PBEsol": -0.69}], "agreement": {"margin": 0.1, "all methods": {"on_each_member's_sign": {"agree": 2, "disagree": 0}, "on_each_pair's_order": {"agree": 0, "disagree": 0, "too_close_to_tell": 1}}, "RPBE against r²SCAN": {"on_each_member's_sign": {"agree": 2, "disagree": 0}, "on_each_pair's_order": {"agree": 0, "disagree": 0, "too_close_to_tell": 1}, "mean_difference": -0.17, "mean_absolute_difference_as_percent_of_the_mean_size": 23.4, "mean_absolute_difference_in_changes_between_members_as_percent_of_their_mean_size": null}, "PBEsol against r²SCAN": {"on_each_member's_sign": {"agree": 2, "disagree": 0}, "on_each_pair's_order": {"agree": 0, "disagree": 0, "too_close_to_tell": 1}, "mean_difference": -0.02, "mean_absolute_difference_as_percent_of_the_mean_size": 2.8, "mean_absolute_difference_in_changes_between_members_as_percent_of_their_mean_size": null}}}, {"quantity": "shift from free SiMe3(OEt)'s C bonded to 3 H and C, in eV", "methods_and_checks": ["Plane-wave PAW DFT in VASP 6.6.1, as the difference of total energies with and without a core hole, corrected on a surface for the hole's periodic images. Each functional takes the same structure, which r²SCAN+rVV10 in our DFT code relaxed, mostly from a learned potential's proposal. Each element's binding energies are tied to one measured line, so the functionals' agreement on their size shows little, and it's their changes between members that test them. The runs have a frozen core, and on our test molecules r²SCAN's 2p shifts of Al, Si, P and S were on average 6 to 7% larger than all-electron PySCF's, by up to 0.6 eV, and some metals' were off by as large a share or more. A small shift whose initial- and final-state parts nearly cancel can be off by a larger one. A member with unlike atoms of an element gives the sort that its note names. Unless the quantity names an element, that atom can be of another element from one member to the next, as the one that binds comes first. Outside metals each face has its own zero, its vacuum level, so a change of binding energy between faces includes that of their potentials, and spectra wouldn't show it as it stands. Members can differ in their site and coverage, and their own records have the known errors."], "members": [{"member": "bare Mo(110)", "note": "1s of C in SiMe3(OEt), bonded to 3 H and C; counted from free SiMe3(OEt)'s C bonded to 3 H and C; its sort is unchecked against measurements", "r²SCAN": -0.65, "RPBE": -0.83, "PBEsol": -0.7}, {"member": "bare Ru(0001)", "note": "1s of C in SiMe3(OEt), bonded to 3 H and C; counted from free SiMe3(OEt)'s C bonded to 3 H and C; its sort is unchecked against measurements", "r²SCAN": -0.7, "RPBE": -0.86, "PBEsol": -0.73}], "agreement": {"margin": 0.1, "all methods": {"on_each_member's_sign": {"agree": 2, "disagree": 0}, "on_each_pair's_order": {"agree": 0, "disagree": 0, "too_close_to_tell": 1}}, "RPBE against r²SCAN": {"on_each_member's_sign": {"agree": 2, "disagree": 0}, "on_each_pair's_order": {"agree": 0, "disagree": 0, "too_close_to_tell": 1}, "mean_difference": -0.17, "mean_absolute_difference_as_percent_of_the_mean_size": 25.2, "mean_absolute_difference_in_changes_between_members_as_percent_of_their_mean_size": null}, "PBEsol against r²SCAN": {"on_each_member's_sign": {"agree": 2, "disagree": 0}, "on_each_pair's_order": {"agree": 0, "disagree": 0, "too_close_to_tell": 1}, "mean_difference": -0.04, "mean_absolute_difference_as_percent_of_the_mean_size": 5.9, "mean_absolute_difference_in_changes_between_members_as_percent_of_their_mean_size": null}}}, {"quantity": "shift from the substrate's own line, of a surface atom that the species has changed, in eV", "methods_and_checks": ["Plane-wave PAW DFT in VASP 6.6.1, as the difference of total energies with and without a core hole, corrected on a surface for the hole's periodic images. Each functional takes the same structure, which r²SCAN+rVV10 in our DFT code relaxed, mostly from a learned potential's proposal. Each element's binding energies are tied to one measured line, so the functionals' agreement on their size shows little, and it's their changes between members that test them. The runs have a frozen core, and on our test molecules r²SCAN's 2p shifts of Al, Si, P and S were on average 6 to 7% larger than all-electron PySCF's, by up to 0.6 eV, and some metals' were off by as large a share or more. A small shift whose initial- and final-state parts nearly cancel can be off by a larger one. A member with unlike atoms of an element gives the sort that its note names. Unless the quantity names an element, that atom can be of another element from one member to the next, as the one that binds comes first. Outside metals each face has its own zero, its vacuum level, so a change of binding energy between faces includes that of their potentials, and spectra wouldn't show it as it stands. Members can differ in their site and coverage, and their own records have the known errors."], "members": [{"member": "bare Mo(110)", "note": "3d5/2 of surface Mo bonded to 10 Mo, and to O of the species; its sort is unchecked against measurements", "r²SCAN": -0.04, "RPBE": -0.07, "PBEsol": -0.05}, {"member": "bare Ru(0001)", "note": "3d5/2 of surface Ru bonded to 9 Ru, and to O of the species; its sort is unchecked against measurements", "r²SCAN": -0.25, "RPBE": -0.25, "PBEsol": -0.21}], "agreement": {"margin": 0.1, "all methods": {"on_each_member's_sign": {"agree": 1, "disagree": 0, "too_close_to_tell": 1}, "on_each_pair's_order": {"agree": 1, "disagree": 0}}, "RPBE against r²SCAN": {"on_each_member's_sign": {"agree": 1, "disagree": 0, "too_close_to_tell": 1}, "on_each_pair's_order": {"agree": 1, "disagree": 0}, "mean_difference": -0.015, "mean_absolute_difference_as_percent_of_the_mean_size": 10.3, "mean_absolute_difference_in_changes_between_members_as_percent_of_their_mean_size": 14.3}, "PBEsol against r²SCAN": {"on_each_member's_sign": {"agree": 1, "disagree": 0, "too_close_to_tell": 1}, "on_each_pair's_order": {"agree": 1, "disagree": 0}, "mean_difference": 0.015, "mean_absolute_difference_as_percent_of_the_mean_size": 17.2, "mean_absolute_difference_in_changes_between_members_as_percent_of_their_mean_size": 23.8}}}]}